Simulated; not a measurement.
{"formula": "Cs2ZnSiTe4", "space_group": "Fddd", "property": "orbital make-up of the electronic states", "method": {"name": "r²SCAN+rVV10, with Löwdin's projections of the states", "program": "our DFT code", "known_error": "In our tests on 61 crystals, our DFT code and VASP agreed within 0.05 eV on a centre and 1 point on a share nine times in ten, but another choice of orbitals often changes a share by 10 to 60% of itself, and typically moves a centre by 0.1 eV, or by 0.3 for an early metal's d and 0.7 for a metal's p."}, "notes": ["Our DFT code projects the states on free atoms' orbitals, made orthogonal by Löwdin's method, and our own script averages over energy, so counts and shares are approximate.", "A shell's centre is the mean energy of the middle 80% of its filled states, over all its element's atoms, and its marks are the means around their 10% and 90% points. Its count includes its share of the bonds, so a formally empty shell has one too.", "In our tests against measurement (in arXiv:1505.05245 and arXiv:2007.11150), r²SCAN put the d states of Zn and Cd 1.6 to 3.2 eV too high.", "Energies are from the valence-band top, and states are counted down to −17 eV. A shell may have gaps between its marks, so its centre is a mean and needn't be a level. Weight in a distant band can pull a mark far out, and the centre too.", "The shares of the highest filled and the lowest empty state are means over any states that are degenerate with them. Those within 0.3 eV can differ, since a flatter band nearby can outweigh that state.", "The empty d shell of Cs isn't projected on, so the other atoms' shares take in part of that weight.", "These states are calculated without spin–orbit coupling, which would split Cs 5p and Te 5p.", "The remaining notes are on the crystal's structure and ground state.", "The gap in r²SCAN+rVV10 is typically 20 to 30% too narrow, by our tests."], "caution": "Some of these results are doubtful; see the notes after them.", "values": {"filled_shells": {"Cs 5p": {"electrons_per_atom": 6.0, "centre_eV": -8.67, "lower_mark_eV": -8.8, "upper_mark_eV": -8.6}, "Zn 3d": {"electrons_per_atom": 10.0, "centre_eV": -6.61, "lower_mark_eV": -6.8, "upper_mark_eV": -6.4}, "Si 3p": {"electrons_per_atom": 2.5, "centre_eV": null, "lower_mark_eV": null, "upper_mark_eV": -2.7}, "Te 5s": {"electrons_per_atom": 1.8, "centre_eV": -10.36, "lower_mark_eV": -11.9, "upper_mark_eV": -5.8}, "Te 5p": {"electrons_per_atom": 4.7, "centre_eV": -1.73, "lower_mark_eV": -4.5, "upper_mark_eV": -0.3}}, "shares_within_0.3_eV_of_the_valence_band_top_percent": {"Te 5p": 95, "Zn 3d": 1, "the rest": 3}, "shares_within_0.3_eV_of_the_conduction_band_bottom_percent": {"Te 5p": 46, "Si 3p": 1, "Te 5s": 1, "the rest": 53}, "shares_of_the_highest_filled_state_percent": {"Te 5p": 98, "the rest": 2}, "shares_of_the_lowest_empty_state_percent": {"Te 5p": 52, "the rest": 47}}, "structure": {"origin_choice": 2, "cell": {"a": 6.593, "b": 14.271, "c": 26.925}, "sites": [["Cs", "16g", 0.125, 0.125, 0.3064], ["Zn", "8a", 0.125, 0.125, 0.125], ["Si", "8b", 0.125, 0.125, 0.625], ["Te", "32h", 0.1089, 0.2796, 0.8209]], "relaxed_in": "r²SCAN+rVV10", "starting_structure": "a calculated one from the Alexandria database"}, "ground_state": {"method": "r²SCAN+rVV10", "program": "our DFT code", "energy_above_hull_meV_per_atom": 34, "magnetic_order": "none"}, "notes_on_the_results": {"notes": ["Part of Si 3p lies far down, among the s bands, which pull its lower mark down to −10.7 eV, and can pull its centre too, which comes out at −4.94 eV, so neither is given as a value.", "The highest energy at which Cs 5p holds most of the states is −8.52 eV, and the next band begins 1.50 eV above that.", "The rest of the states lies in shells that aren't named, such as most elements' outer s, or in no orbital, as between the atoms. At the conduction-band bottom it is so large that the named shells are a poor description. Most metals' empty p shells aren't projected on, so their neighbours' counts and shares take in part of that weight.", "The remaining notes are on the crystal's structure and ground state.", "The crystal lies 34 meV per atom above another structure of this formula, one from our own calculations in space group Fddd too but with its atoms arranged differently."]}, "run_times": {"this_property": ["Our DFT code, r²SCAN+rVV10 single point with density of states (16 atoms, 5×5×5 k-mesh, 10×10×10 k-mesh for the density of states): 2.6 min on 16 vCPUs (Intel Xeon)."]}}